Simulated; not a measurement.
{"material": "amorphous Zn₆₁Hf₂₄Mg₁₅ oxide", "family": "amorphous oxide semiconductors", "design": {"base": "Zn", "second": "Hf", "second_percent": 24, "third": "Mg", "third_percent": 15, "fourth": null, "fourth_percent": 0}, "nominal_atomic_percent": {"Hf": 10.71, "Mg": 6.7, "O": 55.36, "Zn": 27.23}, "method": "One cell of this glass, which learned potentials quenched from the melt and DFT then relaxed. One cell's values scatter about the glass's. Springs kept the hot anions from pairing. So fast a quench leaves more disorder than a real glass has, and the composition may really crystallise or unmix. VASP then calculated the cells in r²SCAN+rVV10 at one k-point, without spin. A cell counts as relaxed if no force is over 0.15 eV/Å. A learned potential proposes how the ions follow a strain or a field, and directions in which it slides are pinned. That can leave one cell's modulus a fifth too high. The moduli are Voigt's averages, an upper bound. Neighbours are counted within 1.32 times the cation's usual distance to its three nearest anions, and their means are over the cations. The mean bond length averages each kind of bond's median. The formation energy is from the elements' crystals and molecules, whose runs had their own cutoff and k-meshes, with no correction. The electrons' responses are plain r²SCAN's. The spectrum is of independent electrons on a finer mesh, with the empty bands raised by HSE06's shift. Tauc's line is fitted where α is 30,000 to 200,000 per cm, and no gap is given where it ends well below the cells' lowest transitions. The index is at 633 nm, from ε∞ in a finite field, with that spectrum's dispersion.", "check_against_measurements": {"summary": "Against measurements on dense films and bulk glasses of oxides and oxynitrides, this method's mean error, and its root-mean-square error in a change, were: density 1% low and 5% (45 cases); Young's modulus 18% low and 21% (29 cases); index 1% high and 3% (34 cases); dielectric constant κ 3% low and 37% (76 cases); Tauc gap 13% low and 23% (31 cases, and 1 with no value). Over amorphous materials of all sorts, they were 1% high and 2% for 50 bond lengths, and 1% high and 13% for 53 coordination numbers. No formation energy or thermal conductivity was compared.", "properties": {"density": {"bar": "met", "least_change_taken_as_resolved": "12%"}, "Young's modulus": {"bar": "missed, with an error in a change of 21% (23% among films), against a bar of 11% and 64% for predicting no change", "least_change_taken_as_resolved": "26%"}, "refractive index": {"bar": "missed, with an error in a change of 4.1% among films, against a bar of 3.5% and 19% for predicting no change", "least_change_taken_as_resolved": "7%"}, "dielectric constant κ": {"bar": "missed, with an error in a change of 37% (45% among films), against a bar of 15% and 90% for predicting no change", "least_change_taken_as_resolved": "57%"}, "mean bond length": {"bar": "missed, with an error in a change of 2.7% among films, against a bar of 2% and 22% for predicting no change", "least_change_taken_as_resolved": "4%"}, "mean coordination number": {"bar": "missed, with an error in a change of 13% (15% among films), against a bar of 10% and 69% for predicting no change", "least_change_taken_as_resolved": "17%"}}}, "atoms_in_the_cell": {"Hf": 11, "Mg": 7, "O": 56, "Zn": 27}, "density_g_per_cm3": 6.387, "youngs_modulus_gpa": 111.256, "mean_coordination": 4.622, "mean_bond_length_angstrom": 2.024, "formation_energy_ev_per_atom": -2.409, "bulk_modulus_gpa": 104.627, "shear_modulus_gpa": 42.054, "failures": [], "structure_from_the_learned_potential": {"cubic_cell_side_angstrom": 10.851, "positions_angstrom": {"Hf": [[10.477, 2.921, 8.742], [4.356, 5.042, 10.158], [7.784, 10.375, 4.689], [1.099, 3.719, 3.519], [0.145, 6.774, 4.161], [3.897, 6.051, 4.302], [7.029, 7.607, 8.698], [9.854, 7.673, 0.614], [2.26, 9.742, 0.628], [1.765, 4.899, 7.118], [7.559, 6.391, 5.62]], "Mg": [[3.926, 0.141, 6.237], [3.931, 2.543, 4.28], [5.454, 8.65, 5.753], [8.907, 1.941, 3.355], [1.767, 8.997, 6.634], [9.492, 4.003, 5.734], [7.4, 9.739, 0.939]], "O": [[4.673, 7.948, 4.035], [1.905, 0.098, 6.833], [5.853, 5.538, 4.633], [1.085, 8.095, 0.633], [4.649, 2.619, 6.042], [0.417, 8.063, 5.614], [10.186, 0.822, 8.931], [5.189, 6.834, 9.443], [0.296, 3.375, 10.56], [7.477, 0.385, 10.475], [4.934, 2.15, 2.589], [8.613, 7.199, 7.288], [2.578, 5.976, 8.644], [3.359, 4.34, 3.381], [1.998, 2.275, 4.733], [7.571, 1.558, 4.697], [3.71, 8.781, 6.854], [5.896, 10.528, 5.725], [8.808, 10.078, 6.457], [10.647, 4.769, 7.674], [10.159, 2.353, 6.711], [10.716, 6.376, 10.078], [6.511, 7.827, 1.074], [3.579, 6.273, 0.762], [7.222, 1.786, 7.8], [8.202, 2.712, 1.732], [6.747, 10.156, 2.768], [7.596, 5.735, 9.362], [4.42, 0.691, 8.196], [1.822, 2.367, 2.1], [2.238, 7.19, 3.559], [7.575, 4.493, 6.531], [5.817, 4.515, 0.613], [1.814, 0.447, 10.362], [10.197, 7.844, 2.716], [7.345, 8.223, 4.669], [10.167, 3.214, 4.003], [3.328, 3.383, 10.653], [0.647, 5.307, 2.305], [9.327, 5.852, 4.847], [0.633, 8.833, 8.291], [4.017, 9.617, 1.583], [1.467, 10.085, 2.527], [3.559, 5.636, 6.209], [8.908, 5.987, 1.165], [6.08, 9.363, 8.917], [8.626, 8.365, 9.836], [8.714, 3.292, 9.453], [9.447, 9.706, 0.935], [3.606, 0.077, 4.195], [1.949, 3.045, 7.768], [5.105, 4.096, 8.401], [1.135, 5.056, 5.149], [3.143, 8.717, 9.942], [9.45, 0.102, 3.707], [6.047, 7.161, 6.91]], "Zn": [[10.399, 9.776, 2.674], [9.442, 5.976, 8.69], [5.5, 4.388, 6.332], [9.205, 10.293, 9.897], [4.165, 9.672, 8.664], [8.216, 2.079, 10.838], [4.137, 6.981, 7.707], [8.889, 0.951, 7.208], [3.927, 2.525, 8.073], [10.333, 4.783, 0.691], [1.935, 0.836, 3.396], [6.408, 3.114, 1.861], [1.761, 2.253, 0.13], [9.927, 8.615, 7.001], [7.157, 5.913, 0.481], [7.166, 3.87, 8.409], [6.312, 8.153, 2.967], [3.643, 3.358, 1.683], [5.048, 0.175, 2.805], [6.322, 1.65, 6.101], [1.086, 10.735, 8.635], [3.132, 9.056, 3.429], [1.456, 7.431, 9.453], [1.067, 1.703, 6.284], [1.964, 6.576, 1.647], [6.347, 0.435, 8.845], [4.659, 7.909, 0.307]]}}, "structure_relaxed_by_dft": {"cubic_cell_side_angstrom": 10.762, "positions_angstrom": {"Hf": [[10.512, 3.002, 8.719], [4.218, 5.102, 10.029], [7.79, 10.318, 4.727], [1.199, 3.681, 3.491], [0.112, 6.61, 4.166], [3.97, 6.033, 4.151], [6.984, 7.555, 8.563], [9.729, 7.524, 0.606], [2.224, 9.69, 0.652], [1.826, 4.778, 7.037], [7.468, 6.297, 5.468]], "Mg": [[3.909, 0.506, 6.2], [3.923, 2.427, 4.09], [5.389, 8.7, 5.747], [8.951, 1.759, 3.112], [1.74, 8.959, 6.528], [8.937, 3.523, 5.332], [7.341, 9.675, 0.939]], "O": [[4.641, 8.016, 4.038], [1.889, 0.137, 6.733], [5.962, 5.739, 4.131], [1.029, 8.08, 0.689], [4.596, 2.472, 5.864], [0.393, 7.954, 5.57], [10.122, 0.87, 8.899], [5.161, 6.803, 9.381], [0.091, 3.239, 10.685], [7.42, 0.398, 10.387], [5.076, 2.142, 2.476], [8.542, 7.068, 7.188], [2.647, 5.895, 8.551], [3.406, 4.293, 3.294], [1.997, 2.28, 4.789], [7.782, 1.771, 4.697], [3.649, 8.69, 6.793], [5.932, 10.562, 5.688], [8.747, 10.025, 6.511], [10.754, 4.833, 7.759], [9.998, 2.448, 6.686], [10.652, 6.387, 9.994], [6.447, 7.811, 1.09], [3.513, 6.233, 0.797], [7.126, 1.827, 7.761], [8.352, 2.816, 1.564], [6.814, 10.156, 2.787], [7.484, 5.701, 9.274], [4.325, 0.715, 8.215], [2.024, 2.295, 2.162], [2.234, 7.103, 3.535], [7.212, 4.402, 6.338], [5.662, 4.451, 0.615], [1.812, 0.478, 10.283], [10.045, 7.661, 2.714], [7.397, 8.238, 4.675], [10.148, 3.077, 3.76], [3.227, 3.317, 10.457], [0.57, 5.234, 2.332], [9.214, 5.589, 4.775], [0.646, 8.798, 8.208], [4.018, 9.592, 1.54], [1.472, 9.978, 2.581], [3.686, 5.499, 6.069], [8.717, 5.88, 1.172], [5.992, 9.289, 8.753], [8.53, 8.309, 9.739], [8.676, 3.384, 9.256], [9.368, 9.603, 0.954], [3.642, 0.192, 4.15], [1.872, 2.96, 7.841], [4.993, 4.001, 8.411], [1.206, 4.995, 5.105], [3.074, 8.631, 9.878], [9.515, 0.046, 3.776], [5.985, 7.102, 6.772]], "Zn": [[10.324, 9.554, 2.689], [9.366, 5.892, 8.664], [5.208, 4.222, 6.431], [9.188, 10.192, 9.831], [4.059, 9.588, 8.56], [8.224, 2.077, 10.552], [4.128, 6.928, 7.572], [8.819, 0.989, 7.293], [3.71, 2.434, 8.65], [9.816, 4.329, 1.182], [1.849, 0.796, 3.512], [6.525, 3.167, 1.819], [1.639, 2.233, 0.278], [9.841, 8.502, 6.985], [6.971, 5.914, 0.462], [7.058, 3.885, 8.321], [6.333, 8.039, 3.005], [3.808, 3.366, 1.565], [5.06, 0.159, 2.744], [6.369, 1.777, 5.978], [1.103, 10.688, 8.548], [3.098, 9.015, 3.425], [1.448, 7.382, 9.365], [0.916, 1.68, 6.229], [1.843, 6.523, 1.621], [6.271, 0.429, 8.739], [4.607, 7.91, 0.33]]}}, "run_times": ["melt and quench on the learned potential PET-MAD-S 1.6 (with VASP's single points, to correct its pressure), 6 runs (98 to 103 atoms): 2,176 to 4,044 s each on 16 vCPUs (AMD EPYC, Intel Xeon).", "r²SCAN+rVV10 relaxation in VASP, 6 runs (98 to 103 atoms): 553 to 2,120 s each on 16 vCPUs (AMD EPYC, Intel Xeon).", "r²SCAN response to a field in VASP, 4 runs (99 to 103 atoms): 1,859 to 2,224 s each on 16 vCPUs (AMD EPYC).", "r²SCAN+rVV10 force constants in VASP, 4 runs (99 to 103 atoms): 1,534 to 2,484 s each on 16 vCPUs (AMD EPYC, Intel Xeon).", "r²SCAN+rVV10 elastic constants in VASP, 6 runs (98 to 103 atoms): 1,840 to 3,069 s each on 16 vCPUs (AMD EPYC, Intel Xeon).", "HSE06 levels in VASP, 4 runs (99 to 103 atoms): 292 to 452 s each on 16 vCPUs (AMD EPYC, Intel Xeon).", "r²SCAN optical spectrum in VASP, 4 runs (99 to 103 atoms): 1,165 to 3,802 s each on 16 vCPUs (AMD EPYC, Intel Xeon)."]}